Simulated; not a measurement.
{"material": "amorphous SiO₂/largely crystalline HfO₂ with an oxide layer of 75% V and 25% Sr", "family": "dipole layers between amorphous silica and largely crystalline hafnia", "design": {"dopant": "V", "codopant": "Sr", "share": 25}, "added_cations_1e14_per_cm2": {"Sr": 1.81, "V": 5.44}, "method": "Learned potentials made this structure. NEP89 quenched the two films, and PET-MAD relaxed them, and then, with every mass set to 25 u, melted the middle of the stack at 5000 K, held it at 3200 K for 4.5 ps, cooled it to 1400 K in 9 ps and then to 100 K, and relaxed it. r²SCAN at 500 eV (PAW, Γ point, dipole correction) then relaxed it for up to 12 steps, towards 0.12 eV/Å. Atoms tagged 0 stayed where the potentials put them, and those tagged 2 moved as one body. The undoped stacks' and crystalline oxides' values were calculated beforehand in the DFT code, with the same PAW files. A threshold shift is the vacuum step of a blank, which is the same stack with a layer of HfO₂, less this stack's.", "check_against_measurements": "This method missed its check: for six elements, differences between mean shifts were 0.32 V off, where 0.25 was allowed and predicting no change gives 0.44. That supports a large change's direction, and not its size. The other quantities are unchecked. Measured with Sr alone, in other stacks: the most negative of five caps of unknown dose (Kirsch et al., Applied Physics Letters, 2008), whose shifts were 0.25 to 0.6 V in size (Sivasubramani et al., VLSI Symposium 2007). No measured shift was compared for V.", "limits": "There is no silicon channel, gate metal or fixed charge, and the layer was put at the interface by hand. The potentials have no explicit long-range electrostatics. PET-MAD's energies favour large dipoles more than r²SCAN's do, so it probably exaggerates differences between layers. The slab's free faces can set its gap. The melt's height is fixed by an assumed volume for each oxide, which the added thickness mostly repeats.", "note": "This is one small glass. Its step scatters from glass to glass by 0.6 to 1.2 V, depending on the layer, so only the mean of many is a prediction. A state's shares are as the DFT code divides it among the atoms, and another division would give other shares.", "zero_of_the_shifts": "The blank only adds HfO₂ to HfO₂, which should shift nothing, yet its vacuum step lies 0.26 ± 0.05 V from that of the stack with no layer, for an unknown cause. So the zero of these shifts is unsure by about that much, and those from the blank were mostly more negative than the measured ones.", "threshold_shift_of_all_cells_V": {"mean": -0.378, "standard_error": 0.071, "cells": 126, "mean_from_the_stack_with_no_layer": -0.111}, "r2SCAN": {"vacuum_step_hafnia_less_silica_eV": -1.623, "slab_gap_eV": 1.001, "highest_filled_state_shares": {"O": 0.96, "Si": 0.04, "Hf": 0.0, "V": 0.0, "Sr": 0.0}, "lowest_empty_state_shares": {"O": 0.26, "Si": 0.0, "Hf": 0.03, "V": 0.71, "Sr": 0.0}, "threshold_shift_V": 0.616, "largest_force_left_eV_per_angstrom": 0.079, "dopants": {"Sr": {"effective_coordination_number": 5.85, "oxygen_bond_angstrom": 2.645, "share_of_its_oxygens_on_Si": 0.25, "share_of_its_oxygens_on_Hf": 0.42}, "V": {"effective_coordination_number": 3.84, "oxygen_bond_angstrom": 1.715, "share_of_its_oxygens_on_Si": 0.13, "share_of_its_oxygens_on_Hf": 0.61}}, "Si_O_Si_bridges": 46, "oxygens_on_one_Si": 5, "O_O_bonds": 0}, "structure_from_the_learned_potentials": {"cell_angstrom": [10.5, 10.5, 30.0], "elements": "O Si O Si O O O O O O Si O Si O O O O Si O Si O O O Si O O Si O O O O Si Si Si O O Si O Si O O O O O O O Si Si Si O Si O Si Si O Si O O O O Si O Si Si O O O O O O Si O O Hf O O Hf Hf Hf Hf O Hf O O Hf O Hf Hf Hf Hf O Hf O O O Hf O O Hf Hf O O O O O O O O O O O Hf Hf O O O O O Hf O Hf Hf O Hf Hf O O O Hf O O O O O O O Hf O O O O O O O V O V O O O O O O V O V O O O O Sr V O O Sr O O O V", "tags": "0111001110100100101001000110011000001110001100011101000001111011111110112112122221121222211112211221122221221212112122212112111222211211111212111111111111111111111111111", "positions_angstrom": [[3.092, 1.121, 7.724], [0.512, 9.633, 10.378], [5.275, 6.134, 9.994], [6.966, 0.777, 11.481], [2.183, 6.984, 5.933], [3.866, 6.94, 7.974], [1.528, 2.165, 9.771], [10.159, 8.365, 9.85], [5.101, 3.549, 12.759], [9.058, 6.115, 8.642], [6.635, 3.546, 12.249], [5.565, 9.463, 7.566], [1.804, 0.98, 8.69], [0.127, 5.895, 10.679], [3.583, 2.873, 5.91], [0.832, 9.074, 6.571], [9.55, 3.029, 10.466], [8.568, 6.41, 7.132], [1.807, 10.047, 9.476], [7.041, 9.083, 8.127], [3.903, 4.361, 8.207], [1.015, 9.392, 11.891], [1.005, 6.893, 8.245], [4.42, 4.039, 6.693], [9.868, 6.897, 6.242], [7.524, 1.345, 10.082], [8.506, 5.72, 13.561], [9.535, 0.22, 5.563], [8.294, 2.97, 8.193], [0.472, 2.824, 14.786], [7.154, 1.977, 12.598], [8.001, 0.454, 6.096], [0.483, 0.132, 6.298], [3.167, 1.306, 6.119], [6.786, 10.088, 5.358], [8.024, 4.979, 6.509], [4.361, 6.809, 11.288], [8.91, 6.907, 12.476], [10.41, 6.209, 12.244], [7.524, 7.674, 7.374], [7.779, 2.079, 5.918], [0.487, 0.898, 7.745], [7.069, 8.843, 9.701], [1.183, 6.991, 12.82], [7.997, 10.326, 7.625], [5.934, 3.531, 6.9], [3.774, 6.914, 6.329], [8.082, 2.837, 9.794], [4.121, 4.663, 13.497], [0.656, 1.997, 12.291], [7.532, 3.424, 6.841], [5.747, 7.779, 11.756], [3.947, 5.738, 9.08], [5.308, 9.598, 5.969], [4.627, 8.132, 5.617], [0.841, 7.464, 6.721], [4.285, 0.281, 5.551], [7.024, 3.752, 10.67], [4.342, 6.024, 12.732], [10.104, 0.479, 10.491], [0.227, 1.965, 10.731], [4.343, 5.45, 5.865], [10.345, 6.801, 9.375], [6.458, 9.041, 11.189], [10.005, 4.996, 13.289], [3.333, 8.128, 11.622], [5.575, 10.485, 11.175], [3.007, 5.981, 10.38], [7.693, 9.9, 12.045], [1.712, 0.873, 5.486], [2.061, 8.331, 12.53], [4.313, 4.806, 15.11], [3.773, 2.987, 22.635], [6.766, 4.758, 19.404], [4.984, 8.118, 20.273], [8.974, 8.234, 24.59], [8.163, 6.104, 16.949], [10.27, 2.983, 24.218], [2.359, 8.235, 23.117], [5.022, 2.983, 24.219], [6.494, 9.983, 22.828], [9.37, 9.906, 20.42], [2.293, 8.946, 14.042], [9.023, 6.482, 22.632], [1.523, 1.292, 18.92], [8.973, 1.236, 24.59], [10.27, 6.482, 24.218], [10.272, 9.982, 24.219], [7.608, 1.233, 23.114], [3.589, 6.482, 20.375], [2.552, 8.202, 21.003], [3.88, 3.175, 20.509], [8.369, 8.114, 17.527], [9.022, 9.982, 22.632], [3.725, 8.236, 24.593], [3.231, 5.982, 16.507], [4.2, 0.02, 15.973], [3.724, 4.74, 24.594], [2.358, 4.736, 23.118], [6.637, 8.313, 19.126], [6.351, 6.523, 18.305], [0.915, 4.733, 24.64], [3.724, 1.236, 24.592], [8.974, 4.735, 24.59], [1.245, 6.485, 22.829], [1.414, 1.584, 16.992], [9.024, 2.983, 22.631], [6.167, 8.232, 24.638], [3.118, 2.605, 18.824], [6.496, 2.983, 22.829], [8.234, 2.926, 18.938], [5.022, 9.982, 24.219], [0.444, 3.427, 16.822], [7.89, 4.611, 21.039], [6.166, 1.233, 24.64], [5.08, 5.071, 20.387], [1.245, 2.983, 22.83], [1.245, 9.985, 22.83], [7.609, 4.733, 23.114], [10.468, 1.138, 20.53], [2.357, 1.234, 23.118], [9.508, 6.488, 20.634], [7.841, 8.194, 20.857], [7.608, 8.234, 23.115], [3.698, 9.784, 20.516], [2.666, 4.715, 20.988], [7.742, 10.228, 19.128], [3.773, 9.984, 22.634], [5.021, 6.482, 24.218], [6.494, 6.483, 22.827], [3.774, 6.486, 22.634], [10.389, 8.246, 20.357], [5.455, 9.43, 17.982], [0.916, 8.234, 24.642], [8.066, 6.31, 14.973], [7.827, 1.4, 20.979], [9.629, 3.12, 20.531], [5.48, 0.394, 20.361], [2.78, 1.216, 20.951], [0.916, 1.232, 24.642], [5.828, 2.828, 19.714], [6.166, 4.732, 24.64], [1.549, 6.787, 15.707], [10.238, 10.189, 18.317], [7.641, 2.753, 17.309], [2.007, 9.148, 16.77], [9.304, 9.517, 17.013], [10.21, 9.068, 15.5], [9.759, 5.051, 16.814], [3.003, 10.2, 18.7], [8.302, 0.046, 16.293], [2.174, 4.288, 16.659], [7.415, 4.603, 13.152], [1.667, 2.737, 13.584], [8.819, 2.536, 16.141], [3.984, 9.367, 17.073], [4.145, 7.827, 16.283], [0.332, 3.019, 18.843], [3.235, 6.28, 18.458], [2.549, 4.2, 13.236], [3.787, 2.369, 16.443], [6.715, 1.22, 19.661], [6.433, 1.613, 17.5], [6.904, 4.337, 17.194], [9.258, 1.019, 14.162], [2.794, 1.736, 14.139], [0.019, 4.821, 20.869], [8.593, 5.871, 19.012], [1.386, 8.45, 15.448]]}, "structure_after_r2SCAN": {"cell_angstrom": [10.5, 10.5, 30.0], "elements": "O Si O Si O O O O O O Si O Si O O O O Si O Si O O O Si O O Si O O O O Si Si Si O O Si O Si O O O O O O O Si Si Si O Si O Si Si O Si O O O O Si O Si Si O O O O O O Si O O Hf O O Hf Hf Hf Hf O Hf O O Hf O Hf Hf Hf Hf O Hf O O O Hf O O Hf Hf O O O O O O O O O O O Hf Hf O O O O O Hf O Hf Hf O Hf Hf O O O Hf O O O O O O O Hf O O O O O O O V O V O O O O O O V O V O O O O Sr V O O Sr O O O V", "tags": "0111001110100100101001000110011000001110001100011101000001111011111110112112122221121222211112211221122221221212112122212112111222211211111212111111111111111111111111111", "positions_angstrom": [[3.092, 1.121, 7.724], [0.556, 9.592, 10.411], [5.296, 6.129, 9.972], [7.026, 0.72, 11.489], [2.183, 6.984, 5.933], [3.866, 6.94, 7.974], [1.531, 2.162, 9.757], [10.188, 8.335, 9.889], [5.125, 3.509, 12.532], [9.058, 6.115, 8.642], [6.687, 3.486, 12.156], [5.565, 9.463, 7.566], [1.804, 0.98, 8.69], [0.157, 5.858, 10.652], [3.583, 2.873, 5.91], [0.832, 9.074, 6.571], [9.576, 2.97, 10.474], [8.568, 6.41, 7.132], [1.824, 10.046, 9.5], [7.041, 9.083, 8.127], [3.903, 4.361, 8.207], [1.047, 9.302, 11.95], [1.005, 6.893, 8.245], [4.42, 4.039, 6.693], [9.868, 6.897, 6.242], [7.578, 1.273, 10.077], [8.656, 5.496, 13.55], [9.535, 0.22, 5.563], [8.294, 2.97, 8.193], [0.766, 2.357, 14.795], [7.168, 1.939, 12.56], [8.001, 0.454, 6.096], [0.483, 0.132, 6.298], [3.167, 1.306, 6.119], [6.786, 10.088, 5.358], [8.024, 4.979, 6.509], [4.414, 6.746, 11.291], [9.063, 6.813, 12.623], [10.515, 6.084, 12.234], [7.524, 7.674, 7.374], [7.779, 2.079, 5.918], [0.487, 0.898, 7.745], [7.077, 8.812, 9.699], [1.293, 6.869, 12.81], [7.997, 10.326, 7.625], [5.934, 3.531, 6.9], [3.774, 6.914, 6.329], [8.119, 2.771, 9.776], [4.204, 4.532, 13.415], [0.774, 1.883, 12.26], [7.532, 3.424, 6.841], [5.804, 7.711, 11.795], [3.947, 5.738, 9.08], [5.308, 9.598, 5.969], [4.627, 8.132, 5.617], [0.841, 7.464, 6.721], [4.285, 0.281, 5.551], [7.062, 3.714, 10.588], [4.329, 5.97, 12.751], [10.132, 0.421, 10.548], [0.256, 1.921, 10.738], [4.343, 5.45, 5.865], [10.349, 6.782, 9.372], [6.495, 8.98, 11.204], [10.122, 4.775, 13.156], [3.383, 8.085, 11.516], [5.633, 10.42, 11.218], [3.035, 5.901, 10.401], [7.764, 9.829, 12.049], [1.712, 0.873, 5.486], [2.156, 8.219, 12.494], [4.576, 4.481, 15.002], [4.28, 2.118, 22.627], [7.226, 3.903, 19.406], [5.464, 7.251, 20.342], [9.48, 7.365, 24.582], [8.497, 5.321, 16.955], [10.777, 2.113, 24.21], [2.866, 7.366, 23.109], [5.529, 2.114, 24.212], [7.0, 9.114, 22.82], [9.841, 9.108, 20.394], [2.515, 8.72, 14.014], [9.529, 5.613, 22.624], [1.984, 0.512, 18.842], [9.48, 0.367, 24.582], [10.777, 5.613, 24.21], [10.778, 9.113, 24.211], [8.114, 0.364, 23.106], [4.05, 5.636, 20.384], [3.022, 7.36, 21.001], [4.352, 2.306, 20.491], [8.774, 7.307, 17.553], [9.529, 9.113, 22.625], [4.231, 7.367, 24.585], [3.517, 5.402, 16.51], [4.695, -0.569, 16.112], [4.23, 3.87, 24.586], [2.864, 3.867, 23.11], [7.086, 7.453, 19.162], [6.754, 5.678, 18.293], [1.421, 3.864, 24.632], [4.23, 0.367, 24.584], [9.48, 3.866, 24.583], [1.752, 5.616, 22.821], [1.857, 0.89, 16.917], [9.53, 2.114, 22.624], [6.674, 7.363, 24.63], [3.608, 1.78, 18.774], [7.002, 2.113, 22.821], [8.727, 2.139, 18.946], [5.528, 9.113, 24.211], [0.852, 2.729, 16.85], [8.372, 3.744, 21.03], [6.673, 0.364, 24.633], [5.528, 4.216, 20.337], [1.751, 2.114, 22.823], [1.752, 9.116, 22.822], [8.115, 3.864, 23.106], [10.983, 0.299, 20.485], [2.864, 0.365, 23.11], [9.956, 5.688, 20.607], [8.319, 7.314, 20.87], [8.114, 7.364, 23.107], [4.173, 8.928, 20.512], [3.144, 3.847, 20.976], [8.189, 9.344, 19.121], [4.28, 9.115, 22.626], [5.528, 5.613, 24.21], [7.0, 5.614, 22.82], [4.28, 5.617, 22.626], [10.846, 7.44, 20.284], [5.832, 8.566, 18.071], [1.422, 7.364, 24.634], [8.349, 5.856, 15.064], [8.352, 0.505, 20.955], [10.12, 2.307, 20.544], [5.968, -0.473, 20.376], [3.292, 0.376, 20.941], [1.422, 0.363, 24.634], [6.314, 1.967, 19.78], [6.673, 3.863, 24.632], [1.915, 6.238, 15.626], [10.585, 9.478, 18.219], [8.129, 1.905, 17.342], [2.367, 8.612, 16.722], [9.592, 8.76, 16.991], [10.572, 8.442, 15.474], [10.09, 4.276, 16.778], [3.409, 9.374, 18.72], [8.549, -0.803, 16.192], [2.559, 3.648, 16.669], [7.452, 4.556, 13.055], [1.873, 2.486, 13.533], [9.325, 1.615, 16.224], [4.393, 8.707, 17.124], [4.448, 7.236, 16.236], [0.812, 2.239, 18.852], [3.636, 5.613, 18.475], [2.627, 4.044, 13.29], [4.103, 1.748, 16.247], [7.184, 0.356, 19.649], [6.984, 0.702, 17.664], [7.32, 3.461, 17.184], [9.717, 0.062, 14.048], [3.077, 1.474, 13.903], [0.48, 4.022, 20.839], [8.995, 5.072, 19.011], [1.766, 7.922, 15.398]]}, "run_times": ["melt and quench of 2 cells with the learned potential PET-MAD, 64 runs (169 atoms): 2,301 to 7,429 s each on 4 vCPUs (AMD EPYC, Intel Xeon).", "r²SCAN relaxation, 128 runs (169 atoms): 111 to 795 s each on 16 vCPUs (AMD EPYC, Intel Xeon).", "HSE06 single point, 4 runs (169 atoms): 723 to 1,147 s each on 16 vCPUs (AMD EPYC, Intel Xeon)."]}